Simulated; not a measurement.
{"layers_of": "C6H6", "formula": "C6H6", "series": "Only the coverage changes.", "abbreviations": {"C6H6": "benzene, C6H6"}, "face": "Ru(10-11)", "about": "Part of a network of reactions for the thermal atomic layer deposition of Ru on itself. The slab was cut from the crystal at rev-vdW-DF2's lattice (a = 2.711, c = 4.276 Å), and is 6.5 Å thick, with its lowest 50% of atoms held. In rev-vdW-DF2 its surface energy is 10% above that of the lowest face that was tried, (0001). In rev-vdW-DF2's tests of this slab with Cl, CO and an adatom, a finer k-mesh than the energies' moved an energy of adsorption by up to 0.02 eV (1.0%), a wider cell (where the site was the same) by 0.008 eV (0.4%), and more held layers by 0.09 eV (4.8%), where the percentages are of those energies' mean size.", "method": "Plane-wave PAW DFT in our DFT code. rev-vdW-DF2 made the structures and vibrations, from starts that learned potentials proposed, and r²SCAN+rVV10, optB88-vdW and RPBE are single points on those structures. optB88-vdW is close kin to rev-vdW-DF2, so their agreement shows little. RPBE has no dispersion, so it binds large fragments too weakly, to the slab and to each other. A star marks what is adsorbed. Energies are electronic, with no zero-point energy unless they say so. PET-MAD ran with D3 dispersion. The slab is Ru96, with its lowest 48 atoms held, in a cell of 1.59 nm² by 25 Å, with a dipole correction. Its k-mesh is 2×2 shifted for structures and 2×2 shifted for energies, which are extrapolated from a Gaussian smearing of 0.2 eV. Each energy had a search for lower electronic states. rev-vdW-DF2's also tested for a magnet, and the other methods have spin only where it found one. Each layer is the lowest that was found with every copy whole and touching the slab, and with no atom of the slab over about 1.8 Å from its site. It has to repeat with the cell, so an order that doesn't fit is missed. Copies may not come within bonding distance, of about 1.25 single bonds, except by metal, Si or B atoms, or as bare P. Nothing here tests a layer against breaking up, or against a compound of the film. The cell holds only a few copies, and some counts can't pack evenly in it. So where the binding jumps, and by how much, depends on the cell as well as on the ligand. ", "known_errors": ["Against 9 binding energies of H, O and small molecules on Ru, Rh and Ir, derived from measurements, the mean absolute error was 0.33 eV (29% of the mean size) in rev-vdW-DF2, 0.49 (43%) in r²SCAN+rVV10, 0.33 (29%) in optB88-vdW and 0.29 (25%) in RPBE. In rev-vdW-DF2, all of them were too strong. RPBE's error is mostly that of NH₃ and two alkanes, which it binds too weakly or not at all. In rev-vdW-DF2, 7 differences between them of over 0.2 eV (0.61 on average) were 25% off, and 100% had the right sign. So rev-vdW-DF2 missed our pass mark (0.2 eV and 25%, with differences under 50% off and 85% right in sign). Trends between faces are barely tested. No measured case had a halogen, a precursor or a large ligand, or was on Mo or a compound.", "Against the 7 densest layers seen in vacuum on Ru and Rh, the mean absolute error was 0.10 of a layer (17% of the mean size) in rev-vdW-DF2, 0.14 (23%) in r²SCAN+rVV10, 0.10 (17%) in optB88-vdW and 0.08 (14%) in RPBE. Ours end where one more molecule binds by under 30 kT, partly at assumed temperatures, and Cl's and Br's were 56% and 31% too dense in rev-vdW-DF2, though slow sticking may limit the measured ones. Against 2 measured falls of binding with coverage on Ru, the mean absolute error was 0.18 eV (41% of the mean size) in rev-vdW-DF2, 0.15 (34%) in r²SCAN+rVV10, 0.18 (40%) in optB88-vdW and 0.07 (16%) in RPBE. So rev-vdW-DF2 met our pass mark (20% in the layers, and 0.2 eV and 50% in the falls). No measured case was of a large ligand, or on Mo or a compound.", "For 42 random fragments and faces, a search twice as long from another seed differed by 0.010 eV a copy on average over 216 counts (4% of their mean change with coverage), and 0.24 at worst, where no atom of the slab had moved by over 0.8 Å. Where one had, it was 0.037 eV a copy on average over 69 counts (11% of their mean change with coverage), and 0.23 at worst.", "In 54 random cases with no spin in the narrower cells, VASP's r²SCAN+rVV10 gave the changes in a copy's mean energy with coverage within 0.011 eV of this program's on average (2.4% of their mean size), and 0.05 eV at worst."], "search": "At each count the learned potential PET-MAD began 64 to 96 relaxations, of ordered and random arrangements and of changes to the lowest. Another learned potential also ranked the lowest, with short anneals. DFT relaxed up to 5 of each count, and a lower one may exist.", "reaction": "C6H6(g) → C6H6*", "how_to_read": "A further copy's energy is the mean for those added since the row before. Structures have z from the clean slab's highest atom, and leave out H. Distances between copies leave out H.", "clean_face_in_rev-vdW-DF2": {"sides_Å": [[12.7, 0.0], [-2.29, 12.49]], "repeats_of_its_smallest_cell": 12, "work_function_eV": 5.2, "highest_atoms_Å": "Ru 9.62 9.63 -2.27; Ru 3.27 9.63 -2.27; Ru 7.88 7.54 -2.27; Ru 1.53 7.54 -2.27; Ru 6.15 5.46 -2.27; Ru 10.76 3.38 -2.27; Ru -0.20 5.46 -2.27; Ru 4.41 3.38 -2.27; Ru 9.03 1.30 -2.27; Ru 2.68 1.30 -2.27; Ru 5.00 11.71 -2.27; Ru -1.34 11.71 -2.27; Ru 10.48 7.14 -1.95; Ru 4.13 7.14 -1.95; Ru 8.74 5.06 -1.95; Ru 2.39 5.06 -1.95; Ru 7.01 2.98 -1.95; Ru 11.62 0.90 -1.95; Ru 0.66 2.98 -1.95; Ru 5.27 0.90 -1.95; Ru 7.60 11.31 -1.95; Ru 1.25 11.31 -1.95; Ru 5.87 9.23 -1.95; Ru -0.48 9.23 -1.95; Ru 7.91 9.29 -0.28; Ru 1.56 9.29 -0.28; Ru 6.17 7.21 -0.28; Ru -0.18 7.21 -0.28; Ru 4.44 5.12 -0.28; Ru 9.05 3.04 -0.28; Ru 10.79 5.12 -0.28; Ru 2.70 3.04 -0.28; Ru 7.32 0.96 -0.28; Ru 0.97 0.96 -0.28; Ru 3.29 11.37 -0.28; Ru 9.64 11.37 -0.28; Ru 10.48 8.91 0.00; Ru 4.13 8.91 0.00; Ru 8.74 6.83 0.00; Ru 2.39 6.83 0.00; Ru 7.01 4.74 0.00; Ru 11.62 2.66 0.00; Ru 0.66 4.74 0.00; Ru 5.27 2.66 0.00; Ru 9.89 0.58 0.00; Ru 3.54 0.58 0.00; Ru 5.86 10.99 0.00; Ru -0.49 10.99 0.00"}, "layers": [{"copies": 1, "per_nm²": 0.6, "each_further_copy_eV": {"rev-vdW-DF2": -2.7, "r²SCAN+rVV10": -3.11, "optB88-vdW": -2.42, "RPBE": -0.87, "range": "2.24 eV, 98% of their mean size (0.69 eV without RPBE)", "signs": "agree"}, "in_rev-vdW-DF2": {"copies_by_their_bonds": {"C to 1 Ru (×4); C to 2 Ru (×2)": 1}, "bonds_to_the_slab_Å": {"C–Ru": "2.16 to 2.44"}, "mean_bader_charge_e": -0.5, "work_function_eV": 4.59, "largest_move_of_a_slab_atom_Å": 0.14, "structure_Å": "C 7.52 10.41 1.67; C 8.03 9.07 1.91; C 9.45 8.84 2.14; C 10.37 9.93 2.14; C 9.88 11.30 1.91; C 8.47 11.55 1.67"}}, {"copies": 2, "per_nm²": 1.3, "each_further_copy_eV": {"rev-vdW-DF2": -2.57, "r²SCAN+rVV10": -2.97, "optB88-vdW": -2.3, "RPBE": -0.74, "range": "2.23 eV, 104% of their mean size (0.67 eV without RPBE)", "signs": "agree"}, "mean_of_all_copies_eV": {"rev-vdW-DF2": -2.63, "r²SCAN+rVV10": -3.04, "optB88-vdW": -2.36, "RPBE": -0.8}, "in_rev-vdW-DF2": {"copies_by_their_bonds": {"C to 1 Ru (×4); C to 2 Ru (×2)": 2}, "bonds_to_the_slab_Å": {"C–Ru": "2.16 to 2.46"}, "to_the_nearest_other_copy_Å": "5.24", "mean_bader_charge_e": -0.56, "work_function_eV": 4.11, "largest_move_of_a_slab_atom_Å": 0.15, "structure_Å": "C 2.33 4.15 1.67; C 2.82 2.81 1.91; C 4.24 2.56 2.14; C 5.16 3.65 2.14; C 4.69 5.02 1.91; C 3.28 5.28 1.67; C 7.53 10.40 1.67; C 8.03 9.06 1.91; C 9.45 8.81 2.14; C 10.37 9.90 2.14; C 9.89 11.26 1.91; C 8.48 11.53 1.67"}}, {"copies": 3, "per_nm²": 1.9, "each_further_copy_eV": {"rev-vdW-DF2": -2.19, "r²SCAN+rVV10": -2.47, "optB88-vdW": -2.11, "RPBE": -0.45, "range": "2.02 eV, 112% of their mean size (0.36 eV without RPBE)", "signs": "agree"}, "mean_of_all_copies_eV": {"rev-vdW-DF2": -2.48, "r²SCAN+rVV10": -2.85, "optB88-vdW": -2.28, "RPBE": -0.69}, "in_rev-vdW-DF2": {"copies_by_their_bonds": {"C to 1 Ru (×6)": 2, "C to 1 Ru (×4); C to 2 Ru (×2)": 1}, "bonds_to_the_slab_Å": {"C–Ru": "2.15 to 2.49"}, "to_the_nearest_other_copy_Å": "3.89 to 3.97", "mean_bader_charge_e": -0.52, "work_function_eV": 3.83, "largest_move_of_a_slab_atom_Å": 0.18, "structure_Å": "C 4.97 2.11 2.15; C 4.03 0.99 2.15; C 4.52 -0.35 2.00; C 5.94 -0.64 1.90; C 6.89 0.48 1.90; C 6.38 1.84 2.01; C 0.78 3.82 2.13; C -0.29 2.82 2.16; C -1.66 3.25 2.12; C -1.99 4.67 1.98; C -0.93 5.63 2.00; C 0.45 5.22 2.16; C 8.51 11.49 1.68; C 9.92 11.25 1.91; C 10.41 9.88 2.13; C 9.50 8.78 2.14; C 8.07 9.01 1.91; C 7.57 10.35 1.67"}}, {"copies": 4, "per_nm²": 2.5, "each_further_copy_eV": {"rev-vdW-DF2": -2.1, "r²SCAN+rVV10": -2.38, "optB88-vdW": -1.93, "RPBE": 0.05, "range": "2.43 eV, 150% of their mean size (0.45 eV without RPBE)", "signs": "differ, but only by RPBE's"}, "mean_of_all_copies_eV": {"rev-vdW-DF2": -2.39, "r²SCAN+rVV10": -2.73, "optB88-vdW": -2.19, "RPBE": -0.5}, "in_rev-vdW-DF2": {"copies_by_their_bonds": {"C to 1 Ru (×6)": 2, "C to 1 Ru (×5); C to 2 Ru": 2}, "bonds_to_the_slab_Å": {"C–Ru": "2.15 to 2.52"}, "to_the_nearest_other_copy_Å": "3.54 to 3.57", "mean_bader_charge_e": -0.57, "work_function_eV": 3.64, "largest_move_of_a_slab_atom_Å": 0.11, "structure_Å": "C 13.47 0.96 1.87; C 12.43 1.97 2.05; C 11.05 1.59 2.14; C 10.65 0.19 2.08; C 11.69 -0.83 1.93; C 13.07 -0.44 1.81; C 12.11 6.39 1.86; C 11.80 7.81 1.94; C 10.44 8.28 2.11; C 9.35 7.30 2.15; C 9.65 5.90 2.01; C 11.01 5.41 1.86; C 7.13 0.93 1.86; C 6.14 1.99 2.05; C 4.74 1.66 2.15; C 4.28 0.28 2.09; C 5.28 -0.78 1.95; C 6.67 -0.46 1.82; C 5.40 7.89 1.95; C 4.01 8.29 2.11; C 2.98 7.26 2.14; C 3.35 5.88 2.00; C 4.74 5.46 1.87; C 5.78 6.49 1.87"}}, {"copies": 5, "per_nm²": 3.2, "each_further_copy_eV": {"rev-vdW-DF2": 1.49, "r²SCAN+rVV10": 1.2, "optB88-vdW": 1.68, "RPBE": 3.64, "range": "2.44 eV, 122% of their mean size (0.48 eV without RPBE)", "signs": "agree"}, "mean_of_all_copies_eV": {"rev-vdW-DF2": -1.61, "r²SCAN+rVV10": -1.94, "optB88-vdW": -1.41, "RPBE": 0.33}, "in_rev-vdW-DF2": {"copies_by_their_bonds": {"C to 1 Ru (×6)": 1, "C to 2 Ru (×2); H to 1 Ru (×2)": 1, "C to 1 Ru (×4); C to 2 Ru (×2)": 1, "C to 1 Ru (×3); C to 2 Ru (×3)": 1, "C to 1 Ru (×5); C to 2 Ru": 1}, "bonds_to_the_slab_Å": {"C–Ru": "2.12 to 2.53", "H–Ru": "1.88 to 1.89"}, "to_the_nearest_other_copy_Å": "2.99 to 3.20", "mean_bader_charge_e": -0.54, "work_function_eV": 3.59, "largest_move_of_a_slab_atom_Å": 0.18, "structure_Å": "C 5.51 2.73 2.32; C 4.24 3.32 2.08; C 3.06 2.50 1.92; C 3.26 1.04 2.10; C 4.58 0.47 2.00; C 5.72 1.37 1.98; C 5.36 8.30 1.84; C 4.80 7.62 2.97; C 4.33 8.31 4.06; C 4.39 9.73 4.09; C 4.94 10.44 3.05; C 5.46 9.76 1.89; C 7.93 6.41 2.25; C 7.31 5.12 2.10; C 8.18 3.98 1.85; C 9.62 4.16 1.80; C 10.21 5.47 1.94; C 9.32 6.58 2.22; C 0.44 7.07 1.85; C -0.71 7.96 1.75; C -0.59 9.41 1.87; C 0.76 9.94 1.83; C 1.91 9.05 1.82; C 1.78 7.60 1.93; C 10.42 -0.30 2.10; C 11.67 -1.02 1.89; C 12.89 -0.24 1.82; C 12.87 1.19 1.91; C 11.62 1.90 2.10; C 10.39 1.11 2.20"}}], "denser_layers": "The search stopped once further copies bound over 3.5 eV more weakly than a lone one on PET-MAD. Beyond 4 in the cell further copies are unbound against C6H6(g) in every method, so those rows are forced packings. A real layer may saturate well before that.", "whether_the_methods_agree_on_further_copies": {"margin_eV": 0.05, "on_each_member's_sign": {"agree": 4, "disagree": 0, "too_close_to_tell": 1}, "on_each_pair's_order": {"agree": 10, "disagree": 0}}, "run_times": ["a search for a fragment's layers with the learned potential PET-MAD (156 atoms): 1,410 s on 16 vCPUs (Intel Xeon).", "anneals by molecular dynamics, and relaxations with a learned potential, and not DFT, 5 runs (108 to 156 atoms): 89 to 153 s each on one shared H100.", "relaxations with a learned potential, and not DFT, 5 runs (108 to 156 atoms): 2 s each on one shared H100.", "rev-vdW-DF2 relaxation of a slab in our DFT code, 23 runs (96 to 156 atoms): 79 to 1,215 s each on 16 vCPUs (AMD EPYC, Intel Xeon).", "rev-vdW-DF2 single point on a slab in our DFT code, with a search for lower electronic states, 7 runs (96 to 156 atoms): 45 to 1,054 s each on 16 vCPUs (AMD EPYC, Intel Xeon).", "r²SCAN+rVV10 single point on a slab in our DFT code, with a search for lower electronic states, 6 runs (96 to 156 atoms): 230 to 507 s each on 16 vCPUs (AMD EPYC, Intel Xeon).", "optB88-vdW single point on a slab in our DFT code, with a search for lower electronic states, 6 runs (96 to 156 atoms): 58 to 178 s each on 16 vCPUs (AMD EPYC, Intel Xeon).", "RPBE single point on a slab in our DFT code, with a search for lower electronic states, 6 runs (96 to 156 atoms): 39 to 206 s each on 16 vCPUs (AMD EPYC, Intel Xeon)."]}